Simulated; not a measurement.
{"formula": "Y2Ir2Si2C", "space_group": "C2/m", "property": "band gap", "method": {"name": "HSE06, without phonons or spin–orbit coupling", "program": "dft", "known_error": "In our tests HSE06 closed several narrow gaps, of up to 0.3 eV, and an optical one of 0.75 eV. A zero can also be false where the real crystal has a lower symmetry."}, "structure": {"cell": {"a": 10.902, "b": 3.989, "c": 6.948, "beta": 129.26}, "sites": [["Y", "4i", 0.432, 0, 0.6984], ["Ir", "4i", 0.2058, 0, 0.0992], ["Si", "4i", 0.1465, 0, 0.686], ["C", "2a", 0, 0, 0]], "relaxed_in": "r²SCAN", "starting_structure": "a calculated one from the Alexandria database"}, "values": {"band_gap_eV": 0.0, "band_gap_with_spin_orbit_eV": null}, "ground_state": {"method": "r²SCAN", "program": "dft", "energy_above_hull_meV_per_atom": 93, "band_gap_eV": 0.0, "band_gap_with_spin_orbit_eV": 0.0, "magnetic_order": "none"}, "notes_on_the_results": {"notes": ["HSE06 with spin–orbit coupling wasn't run, since so plain a metal would have no gap with it either."]}, "run_times": {"this_property": ["HSE06 single point with band energies (7 atoms, 144 k-points, bands at 12 k-points): 32 s on 16 vCPUs (Intel Xeon)."]}}